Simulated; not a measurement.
{"formula": "La2Co3", "space_group": "Cmce", "property": "altermagnetism and spin splitting", "method": {"name": "r²SCAN", "program": "dft", "known_error": "Its classing of a given order agreed with a second analysis for all 137 antiferromagnets in our tests, so it is as sure as the calculated order and structure."}, "notes": ["The remaining notes are on the crystal's structure and ground state.", "r²SCAN puts the magnetic metals Cr, Fe and Co too low in energy beside many of their compounds, so one that has been made can seem unstable, most of all where that element is among its competing phases.", "r²SCAN can give a metal moments that are too large, or that the real one lacks, and can choose the wrong order."], "values": {"is_altermagnet": false, "largest_spin_moment_within_a_sphere_μB": 1.64, "best_other_order_less_best_altermagnet_meV_per_magnetic_atom": -152}, "measured": ["Measured: ordered moment 0.35 μB (powder, for Co, neutron diffraction)."], "structure": {"cell": {"a": 4.804, "b": 10.465, "c": 7.946}, "sites": [["La", "8f", 0, 0.1569, 0.4118], ["Co", "4a", 0, 0, 0], ["Co", "8e", 0.25, 0.4317, 0.25]], "relaxed_in": "r²SCAN", "starting_structure": "a measured one from the Crystallography Open Database"}, "ground_state": {"method": "r²SCAN", "program": "dft", "energy_above_hull_meV_per_atom": 21, "magnetic_order": "antiferromagnetic"}, "notes_on_the_results": {"notes": ["In the calculated order, spins are parallel out to 4.86 Å, and opposed in all of the Co1–Co2 pairs at 5.08 Å and in all of the Co2–Co2 pairs at 5.23 Å. An element's sites are numbered as they come in the structure. The real crystal's pattern can be another.", "It isn't an altermagnet, since a translation takes one spin's atoms to the other's, which makes the two spins' bands the same at every k-point. Of the orders that were searched, the best altermagnet lies 152 meV per Co higher. That compares the best order of each sort on the structure and k-points of the search's rougher runs, and so leaves out what each gains by relaxing."]}}